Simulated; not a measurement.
{"formula": "Fr2NiI5", "space_group": "I4mm", "property": "effective masses", "method": {"name": "r²SCAN+U+rVV10 without spin–orbit coupling or phonons, as the bare bands' conductivity masses, averaged over each edge's carriers at 300 K", "program": "The DFT code and BoltzTraP2 26.3.1", "known_error": "We have no test on magnets, whose masses depend strongly on the functional and the U."}, "notes": ["A carrier's mass is the harmonic mean over directions.", "The distance to the next band is the least at one k-point, among the states within 0.1 eV of the edge.", "A density-of-states mass is that of one band with both spins which would hold as many carriers.", "The moments are held in their order, which a real crystal may have lost at 300 K. Another order, even of nearly the same energy, can halve or double a heavy mass.", "These masses can depend strongly on the U, and with the same U two codes differed by a quarter in one of our tests. Real carriers in such a crystal may hop as small polarons, which are left out.", "Coordinates of k are in the reciprocal axes of the conventional cell.", "The remaining notes are on the crystal's structure and ground state.", "Nearly all the compounds of Fr from which the hull is built are copies of like elements' compounds, so a missing competing phase is likelier than usual.", "In our tests on five chlorides and bromides, the gap in r²SCAN with a U was up to 1.5 eV too narrow.", "With spin–orbit coupling a gap in r²SCAN+U+rVV10 is usually too narrow, so it needn't be nearer the real one than the gap without.", "r²SCAN+U+rVV10 can choose the wrong magnetic order, or give one to a crystal that really has none."], "caution": "Some of these results are doubtful; see the notes after them.", "values": {"electron_mass_mₑ": 1.5, "electron_masses_by_direction_mₑ": {"in the ab plane": 1.1, "along c": 12}, "electron_density_of_states_mass_mₑ": 1.8, "effective_density_of_conduction_states_at_300_K_per_cm3": 6e+19, "conduction_bottom_at": "zone-boundary point k = (0.5, 0.5, 0.5)", "distance_to_the_next_conduction_band_of_its_spin_eV": 3.98, "distance_to_the_conduction_bottom_of_the_other_spin_eV": 1.15, "hole_mass_mₑ": 1.4, "hole_masses_by_direction_mₑ": {"in the ab plane": 1.0, "along c": 7.6}, "hole_density_of_states_mass_mₑ": 1.9, "effective_density_of_valence_states_at_300_K_per_cm3": 6.5e+19, "valence_top_at": "Γ", "distance_to_the_next_valence_band_of_its_spin_eV": 0.01, "distance_to_the_valence_top_of_the_other_spin_eV": 0.03}, "structure": {"cell": {"a": 8.192, "c": 10.856}, "sites": [["Fr", "4b", 0, 0.5, 0], ["Ni", "2a", 0, 0, 0.2109], ["I", "2a", 0, 0, 0.9649], ["I", "8c", 0.2249, 0.2249, 0.251]], "relaxed_in": "r²SCAN+U+rVV10 (U = 2.4 eV on Ni)", "starting_structure": "a guess, made by putting other elements into another crystal's structure, with its cell estimated from like compounds, by learned potentials and a fit to DFT's volumes"}, "ground_state": {"method": "r²SCAN+U+rVV10", "program": "dft", "energy_above_hull_meV_per_atom": 90, "magnetic_order": "ferromagnetic"}, "notes_on_the_results": {"notes": ["Spin–orbit coupling, which is left out, takes much of r²SCAN+U+rVV10's gap, so the real masses may be far from these, and even several times lighter.", "The gap of these bands, 0.10 eV, is well under HSE06's, 0.43, but HSE06 can overstate the gaps of such compounds, so either may be the nearer.", "The real crystal may be a metal, without these band edges."]}, "run_times": {"this_property": ["r²SCAN+U+rVV10 single point with band energies, 6 runs (8 atoms, 256 k-points, spin-polarised): from 41 s (bands at 22 k-points) to 7.6 min (bands at 320 k-points) on 16 vCPUs, summing to 22 min.", "BoltzTraP2, band interpolation and Boltzmann transport (8 atoms, 8 bands, 478 irreducible k-points): 15 s on 4 vCPUs (Intel Xeon).", "Together these used 6.0 vCPU-hours."]}}